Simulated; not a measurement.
{"formula": "BaHfF6", "space_group": "Cmme", "property": "point defect", "of": {"defect": "La on Ba's site"}, "method": {"name": "r²SCAN supercell at one k-point, searched from several starting structures in PBEsol, relaxed in VASP, given its energies by single points in our DFT code, corrected for its size, and set against HSE06's band edges", "program": "VASP 6.6.1 for the supercells' structures, with our DFT code for their energies, our DFT code for the band edges and the permittivity, and pydefect 0.10.1 for the correction", "known_error": "Twenty donors' levels were 0.15 eV from measured ones on average, but the seven deeper than 0.1 eV were 0.4 off and the worst 1.4; formation energies were 0.5 eV off for Schottky and Frenkel pairs, nearly all in halides, and a like calculation of neutral oxygen vacancies was 0.8 eV off. All those tests but the oxygen vacancies' had VASP's energies for the supercells, and not our DFT code's. The cells weren't relaxed again in our DFT code, which would usually change the energies only slightly."}, "notes": ["Charges from +1 to −3 were calculated, in a supercell of 96 atoms whose images lie 10.9 Å apart. There, at one mean-value k-point, away from Γ, VASP relaxed 19 defect structures with PBEsol, and then, with r²SCAN, the best at each charge that the defect held. A relaxation stops, often at its first step in the second functional, once it is predicted to gain under 4 meV more in the first or 8 meV in the second, and that gain is counted. One that runs out of steps may have up to 50 meV left. The size correction (after Kumagai and Oba) uses a static permittivity of 8.2 to 13.3 by axis.", "Where La has a partly filled d or f shell, its levels are less sure, since r²SCAN misplaces such a shell.", "The remaining notes are on the crystal's structure and ground state.", "The gap of a halide in r²SCAN is typically 25 to 35% too narrow, by our tests.", "With spin–orbit coupling a gap in r²SCAN is usually too narrow, so it needn't be nearer the real one than the gap without."], "caution": "Some of these results are doubtful; see the notes after them.", "structure": {"cell": {"a": 7.578, "b": 11.487, "c": 5.459}, "sites": [["Ba", "4g", 0, 0.25, 0.4375], ["Hf", "4a", 0.25, 0, 0], ["F", "8m", 0, 0.0656, 0.1571], ["F", "16o", 0.1922, 0.1259, 0.7525]], "relaxed_in": "r²SCAN", "starting_structure": "a calculated one from the Materials Project"}, "values": {"host_band_gap_eV": 9.53, "stable_charges": [1, 0], "further_charges_may_be_stable": true, "transition_levels": [{"charges": "+1/0", "above_valence_band_eV": null, "below_conduction_band_eV": null}], "formation_energy_with_fermi_level_at_valence_band_top_eV": {"+1": -6.18, "0": null}, "formation_energy_with_fermi_level_in_mid_gap_eV": -1.41, "growth_for_these_energies": {"favours_the_defect": "most", "chemical_potentials_from_elements_at_0_K_eV": {"La": -2.75, "Ba": -2.89}, "in_equilibrium_with": ["elemental Hf", "solid Ba₂HfF₈ (structure by analogy)", "solid HfF₄ (structure by analogy)", "solid LaF₃ from the Materials Project"]}, "unpaired_electrons": {"+1": 0, "0": 1}}, "ground_state": {"method": "r²SCAN", "program": "our DFT code", "energy_above_hull_meV_per_atom": 9, "magnetic_order": "none"}, "notes_on_the_results": {"notes": ["Aligned by the mean electrostatic potential, HSE06's valence-band top lies 1.04 eV below r²SCAN's, and its conduction-band bottom 0.51 eV above r²SCAN's, whose gap is 7.98 eV with the supercell's settings. These values leave out spin–orbit coupling, which narrows the ground state's gap by 0.13 eV. Unless it is said below, a deep level stays put while those edges move, so its depth changes by that edge's shift.", "The formation energies and levels are from single points in our DFT code with r²SCAN, at the same k-point, on the structures that VASP relaxed: the perfect cell's and the defect's at charges of +1, 0 and −1. The elements' energies are our DFT code's too, as the chemical potentials are. The structures, the spins, the orbitals that decide which states count and the relaxation that follows a capture are VASP's. So are r²SCAN's own gap and band edges above.", "At a charge of +1, it has 10 F at 2.45 to 2.91 Å, where Ba had 10 F at 2.61 to 2.92 Å. At a charge of 0, with one unpaired electron and 71% of the atoms' spin on one La, it has 8 F at 2.50 to 2.77 Å, where Ba had 10 F at 2.61 to 2.92 Å (of which 2 F are now 3.23 Å away). At a charge of −1, it has 8 F at 2.50 to 2.80 Å, where Ba had 10 F at 2.61 to 2.92 Å (of which 2 F are now 3.31 Å away), and lies 0.3 Å off the site.", "The following capture's numbers are only for information, and aren't settled, since the energy of one of its two charges isn't. At a charge of 0 the defect can capture a hole from the valence-band top, which frees 8.03 eV. The atoms then move, by 4.8 amu^½ Å in mass-weighted distance, and give 1.36 eV to phonons, so the emission peaks at 6.67 eV. Of that relaxation, 0.53 eV is the correction for the cell's size, mostly for the ions' polarisation beyond it. The motion and its forces are only those within the cell. By the forces that set off that motion, the phonons' mean energy is 47 meV, and so the Huang–Rhys factor is 29. That makes the band 0.60 eV wide at half its height in the cold, and 0.70 eV at 300 K. The two states' parabolas cross 8.2 eV up, which is the classical barrier to capture without light. Any error in HSE06's gap passes into these energies.", "At a charge of 0 the electron settles on La, whose empty 4f levels r²SCAN puts too low, so that charge's energy and levels aren't settled. Whether a charge more negative than 0 is stable isn't known, since that turns on an energy that this method can't give.", "These numbers aren't settled, and are only for information. With the Fermi level at the valence-band top, the formation energy came out at 1.85 eV at a charge of 0 and 11.10 eV at −1. Counted from the valence-band top, the runs put the level (+1/0) at 8.03 eV and the level (0/−1) at 9.25 eV.", "F₂ is taken as no richer than at 1000 K and 1 bar, and all else is at 0 K. With the Fermi level less than 6.18 eV above the valence-band top its energy is below zero, so it would form until it had pushed the Fermi level back.", "Only the nearest neighbours are listed, so longer bonds may be left out. HSE06 often makes so wide a gap too narrow, by a few tenths of an eV or, in the widest, by over 2 eV, so levels may lie further from one edge or both than is given, and one just inside the true gap may be missed. The edges' error also passes into the formation energies of charged states, and of those with a shallow or localised carrier.", "Since r²SCAN puts La's 4f levels too low, the charge of 0 may not be stable at all.", "The remaining notes are on the crystal's structure and ground state.", "The crystal lies 9 meV per atom above another structure of this formula, one built by analogy with a form of BaZrF₆, in space group P2_1/c."]}, "run_times": {"this_property": ["Our DFT code, r²SCAN single point (16 atoms, 48 k-points): 10 s on 4 vCPUs (AMD EPYC).", "Our DFT code, HSE06 single point with band energies (16 atoms, 36 k-points, bands at 4 k-points): 68 s on 16 vCPUs (AMD EPYC).", "Our DFT code, r²SCAN single point with band energies (16 atoms, 90 k-points, bands at 4 k-points): 14 s on 4 vCPUs (AMD EPYC).", "Our DFT code, r²SCAN DFPT Γ-point phonons, permittivity and Born charges with their ground state (16 atoms, 48 k-points, further k-points of its own for the field's response): 31 s on 16 vCPUs (AMD EPYC).", "pydefect, finite-size charge corrections, 21 runs: 2 to 4 s each on 4 vCPUs, summing to 51 s.", "Our DFT code, r²SCAN single point, 4 runs (96 atoms, 1 k-point): from 49 s to 4.5 min (spin-polarised) on 4 vCPUs (Intel Xeon), summing to 9.2 min.", "Its runs, timed or not, include those on the perfect crystal, and any on an element, but not those behind its hull of competing phases."]}}